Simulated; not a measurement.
{"formula": "Ga4SnS7", "space_group": "Pc", "property": "point defect", "of": {"defect": "Ga on Sn's site"}, "method": {"name": "HSE06 supercell at one k-point, with the atoms held where r²SCAN left them after a search in PBEsol, and corrected for its size", "program": "VASP 6.6.1, with our DFT code for the band gap and the permittivities, and pydefect 0.10.1 for the correction"}, "notes": ["Charges from +1 to −1 were calculated, in a supercell of 48 atoms whose images lie 9.7 Å apart. There, at one mean-value k-point, away from Γ, VASP relaxed ten defect structures with PBEsol, and then, with r²SCAN, the best at each charge that the defect held. A relaxation stops, often at its first step in the second functional, once it is predicted to gain under 4 meV more in the first or 8 meV in the second, and that gain is counted. One that runs out of steps may have up to 50 meV left. The size correction (after Kumagai and Oba) uses a static permittivity of 8 to 21 by axis.", "VASP then ran HSE06 on three of the defect's structures and on the perfect cell, with the atoms held. Those are the states that were stable in r²SCAN or might become so, and the hybrid hasn't tested any other charge. The valence-band top is the perfect cell's highest level, moved by r²SCAN's step from its k-point to the true top, and the gap of 3.2 eV is HSE06's by our DFT code. These values leave out spin–orbit coupling, which hardly changes the ground state's gap.", "Only the nearest neighbours are listed, so longer bonds may be left out.", "The remaining notes are on the crystal's structure and ground state.", "The gap in r²SCAN is typically 20 to 30% too narrow, by our tests."], "caution": "Some of these results are doubtful; see the notes after them.", "values": {"host_band_gap_eV": 3.24, "stable_charges": [1, -1], "transition_levels": [{"charges": "+1/-1", "above_valence_band_eV": 1.55, "below_conduction_band_eV": 1.69}]}, "structure": {"cell": {"a": 7.31, "b": 6.42, "c": 12.515, "beta": 106.36}, "sites": [["Ga", "2a", 0, 0.0605, 0], ["Ga", "2a", 0.2491, 0.4251, 0.508], ["Ga", "2a", 0.3703, 0.2469, 0.2424], ["Ga", "2a", 0.5044, 0.0726, 0.0022], ["Sn", "2a", 0.8489, 0.3677, 0.1984], ["S", "2a", 0.0916, 0.0642, 0.1915], ["S", "2a", 0.2163, 0.2435, 0.9294], ["S", "2a", 0.3629, 0.4198, 0.6924], ["S", "2a", 0.4771, 0.2628, 0.4367], ["S", "2a", 0.6029, 0.0608, 0.1935], ["S", "2a", 0.7325, 0.2586, 0.9565], ["S", "2a", 0.9626, 0.2702, 0.4358]], "relaxed_in": "r²SCAN", "starting_structure": "a measured one from the Crystallography Open Database"}, "ground_state": {"method": "r²SCAN", "program": "our DFT code", "energy_above_hull_meV_per_atom": 0, "magnetic_order": "none"}, "notes_on_the_results": {"notes": ["As the Fermi level rises through the gap, the defect's charge goes from +1 to −1. (+1/−1) lies 1.55 eV above the valence-band top and 1.69 eV below the conduction-band bottom. It takes more than one electron at once (negative U), and there the charge 0 lies 0.10 eV higher.", "Counting from the valence-band top, the study from r²SCAN's energies, in the same gap, has (+1/−1) at 1.46 eV.", "At a charge of −1, it has 3 S at 2.71 to 2.93 Å, where Sn had 4 S at 2.65 to 2.99 Å (of which 1 S is now 3.31 Å away). At a charge of +1, it has 4 S at 2.28 to 2.43 Å, where Sn had 4 S at 2.65 to 2.99 Å, and lies 1.3 Å off the site, and one S atom has moved 0.8 Å towards the defect's site.", "HSE06 often makes so wide a gap too narrow, by a few tenths of an eV or, in the widest, by over 2 eV, so levels may lie further from one edge or both than is given, and one just inside the true gap may be missed."], "on_the_method": {"known_error": "This sort of defect wasn't checked systematically, but donors' levels deeper than 0.1 eV were 0.3 eV from measured ones on average, and anion vacancies' 0.5 eV."}}, "run_times": {"this_property": ["Our DFT code, r²SCAN single point (24 atoms, 24 k-points): 23 s on 4 vCPUs (AMD EPYC).", "Our DFT code, HSE06 single point with band energies (24 atoms, 24 k-points, bands at 2 k-points): 3.1 min on 32 vCPUs (AMD EPYC).", "Our DFT code, r²SCAN single point with band energies (24 atoms, 36 k-points, bands at 4 k-points): 13 s on 16 vCPUs (AMD EPYC).", "Our DFT code, r²SCAN DFPT Γ-point phonons, permittivity and Born charges with their ground state (24 atoms, 36 k-points, further k-points of its own for the field's response): 2.8 min on 16 vCPUs (AMD EPYC).", "pydefect, finite-size charge corrections, 11 runs: 2 to 3 s each on 4 vCPUs, summing to 24 s.", "Its runs, timed or not, include those on the perfect crystal, and the semilocal search for the defect's structures."]}}